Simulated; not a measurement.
{"formula": "NaPbB5O9", "space_group": "P2_1/c", "property": "point defect", "of": {"defect": "interstitial H"}, "method": {"name": "r²SCAN supercell at one k-point, searched from several starting structures in PBEsol, corrected for its size, and set against HSE06's band edges", "program": "VASP 6.6.1, with our DFT code for the band edges and the permittivity, and pydefect 0.10.1 for the correction", "known_error": "Hydrogen's levels were 0.07 eV from measured ones on average in eight semiconductors, though in wide gaps it came out deep where a shallow state is also seen; formation energies were 0.5 eV off for Schottky and Frenkel pairs, nearly all in halides, and a like calculation of neutral oxygen vacancies was 0.8 eV off."}, "notes": ["Charges from +1 to −1 were calculated, in a supercell of 128 atoms whose images lie 9.4 Å apart. There, at one mean-value k-point, away from Γ, VASP relaxed ten defect structures with PBEsol, and then, with r²SCAN, the best at each charge that the defect held. A relaxation stops, often at its first step in the second functional, once it is predicted to gain under 4 meV more in the first or 8 meV in the second, and that gain is counted. One that runs out of steps may have up to 50 meV left. The size correction (after Kumagai and Oba) uses a static permittivity of 6.2 to 10.6 by axis.", "Only its likeliest places were calculated, so a lower one may have been missed. Only the nearest neighbours are listed, so longer bonds may be left out. In such a compound of Pb, HSE06's gap may be too wide as well as too narrow, and the levels' depths err with it. The edges' error also passes into the formation energies of charged states, and of those with a shallow or localised carrier.", "The remaining notes are on the crystal's structure and ground state.", "The gap in r²SCAN is typically 20 to 30% too narrow, by our tests.", "With spin–orbit coupling a gap in r²SCAN is usually too narrow, so it needn't be nearer the real one than the gap without."], "caution": "The crystal's structure or ground state is in some doubt; see the notes after the results.", "structure": {"cell": {"a": 6.525, "b": 13.067, "c": 8.594, "beta": 104.74}, "sites": [["Na", "4e", 0.0351, 0.0886, 0.3704], ["Pb", "4e", 0.4107, 0.7112, 0.4442], ["B", "4e", 0.0449, 0.1516, 0.8535], ["B", "4e", 0.0806, 0.2455, 0.1178], ["B", "4e", 0.2934, 0.5516, 0.7538], ["B", "4e", 0.3349, 0.1129, 0.7257], ["B", "4e", 0.4105, 0.562, 0.1314], ["O", "4e", 0.0044, 0.6733, 0.4933], ["O", "4e", 0.0107, 0.7436, 0.7556], ["O", "4e", 0.0828, 0.5636, 0.7211], ["O", "4e", 0.2463, 0.1934, 0.6024], ["O", "4e", 0.267, 0.1287, 0.8706], ["O", "4e", 0.2722, 0.0139, 0.6492], ["O", "4e", 0.3334, 0.6526, 0.0731], ["O", "4e", 0.3715, 0.0426, 0.3181], ["O", "4e", 0.4309, 0.6264, 0.7312]], "relaxed_in": "r²SCAN", "starting_structure": "a measured one from the Crystallography Open Database"}, "values": {"host_band_gap_eV": 5.95, "stable_charges": [1, -1], "transition_levels": [{"charges": "+1/-1", "above_valence_band_eV": 3.77, "below_conduction_band_eV": 2.18}], "formation_energy_with_fermi_level_at_valence_band_top_eV": {"+1": -1.9, "0": 2.83, "-1": 5.64}, "formation_energy_with_fermi_level_in_mid_gap_eV": 1.08, "growth_for_these_energies": {"favours_the_defect": "most", "chemical_potentials_from_elements_at_0_K_eV": {"H": -0.71}, "in_equilibrium_with": ["H₂ gas at 1000 K and 1 bar"]}}, "ground_state": {"method": "r²SCAN", "program": "our DFT code", "energy_above_hull_meV_per_atom": 0, "magnetic_order": "none"}, "notes_on_the_results": {"notes": ["Aligned by the mean electrostatic potential, HSE06's valence-band top lies 0.61 eV below r²SCAN's, and its conduction-band bottom 0.26 eV above r²SCAN's, whose gap is 5.08 eV with the supercell's settings. These values leave out spin–orbit coupling, which narrows the ground state's gap by 0.43 eV. Unless it is said below, a deep level stays put while those edges move, so its depth changes by that edge's shift.", "The level (+1/−1) takes more than one electron at once (negative U), and there the charge 0 lies 0.96 eV higher.", "At a charge of +1, it has 1 O at 0.98 Å. At a charge of −1, it has 1 B at 1.30 Å.", "H₂ is taken as no richer than at 1000 K and 1 bar, and all else is at 0 K. Steam and hydrogen's other gaseous compounds are counted only as solids at 0 K, so in a crystal that hydrogen reduces easily the true formation energy is higher. With the Fermi level less than 1.90 eV above the valence-band top, or less than 0.31 eV below the conduction-band bottom, its energy is below zero, so it would form until it had pushed the Fermi level back.", "The remaining notes are on the crystal's structure and ground state.", "The ground state's band edges weren't searched for again with spin–orbit coupling, so its gap with that may be too wide."]}, "run_times": {"this_property": ["Our DFT code, r²SCAN single point (64 atoms, 20 k-points): 11 s on 16 vCPUs (AMD EPYC).", "Our DFT code, HSE06 single point with band energies (64 atoms, 8 k-points, bands at 1 k-point): 4.0 min on 32 vCPUs (AMD EPYC).", "Our DFT code, r²SCAN single point with band energies (64 atoms, 45 k-points, bands at 4 k-points): 17 s on 16 vCPUs (AMD EPYC).", "Our DFT code, r²SCAN DFPT Γ-point phonons, permittivity and Born charges with their ground state (64 atoms, 20 k-points, further k-points of its own for the field's response): 5.8 min on 16 vCPUs (AMD EPYC).", "pydefect, finite-size charge corrections, 10 runs: 3 to 4 s each on 4 vCPUs (AMD EPYC), summing to 31 s.", "Its runs, timed or not, include those on the perfect crystal, and any on an element, but not those behind its hull of competing phases."]}}